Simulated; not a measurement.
{"formula": "Yb2S3", "space_group": "R-3c", "property": "a calculation that gave no result", "of": {"calculation": "small strains"}, "method": {"name": "small strains, for the crystal as relaxed in r²SCAN", "program": "The DFT code for the ground state"}, "notes": ["The remaining notes are on the crystal's structure and ground state.", "A real form can lie above another if it is made at high pressure or temperature. DFT can also misrank two forms, as r²SCAN puts rutile above anatase, and hcp Co above bcc.", "r²SCAN binds trivalent Yb too weakly, by about 0.6 eV for each Yb atom beyond its usual error, and divalent YbCl₂ by 0.4, in our tests against measurement. It also puts Yb's filled 4f levels too high, which narrows the gap of a compound of divalent Yb or closes it.", "r²SCAN can give a metal moments that are too large, or that the real one lacks, and can choose the wrong order."], "caution": "The crystal's structure or ground state is in some doubt; see the notes after the results.", "structure": {"cell": {"a": 6.807, "c": 18.219}, "sites": [["Yb", "12c", 0, 0, 0.151], ["S", "18e", 0.3028, 0, 0.25]], "relaxed_in": "r²SCAN", "starting_structure": "a measured one from the Crystallography Open Database"}, "ground_state": {"method": "r²SCAN", "program": "dft", "energy_above_hull_meV_per_atom": 96, "magnetic_order": "antiferromagnetic"}, "notes_on_the_results": {"notes": ["A strained cell's electrons did not reach self-consistency.", "The remaining notes are on the crystal's structure and ground state.", "Another structure of this formula, one from the Materials Project in space group Pnma, lies 18 meV per atom below the crystal.", "A distortion to a lower symmetry strains the crystal by up to 1.1% and shifts atoms by up to 0.05 Å, which is averaged out in the structure that is given.", "With an open 4f shell on Yb, the crystal may really have a gap: in our tests r²SCAN left none in NaYbS₂, to which HSE06 gave 2.2 eV.", "Spin–orbit coupling takes the ground state's density of states at the Fermi level from 0.38 to 0.47 per eV per atom."]}, "run_times": {"this_calculation": ["r²SCAN relaxation in a fixed cell for the elastic constants, with its SCF unconverged, 21 runs (20 atoms, 196 k-points, spin-polarised): 17 to 41 min each on 16 vCPUs, summing to 9.3 h.", "r²SCAN relaxation in a fixed cell for the elastic constants (20 atoms, 196 k-points, spin-polarised, 5 steps): 41 min on 16 vCPUs (AMD EPYC).", "Together these used 159 vCPU-hours."]}}